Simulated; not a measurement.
{"formula": "Ca2AlSbO6", "space_group": "P2_1/c", "property": "surface energy and band edges", "of": {"face": "(1 0 -1)", "termination": "2 O, with O at 0.72 Å beneath it as cut"}, "method": {"name": "r²SCAN on a slab, with HSE06 for the band edges that are marked so", "program": "dft", "known_error": "In our tests on ten faces, ionisation energies were on average 0.4 eV off in HSE06 and 0.8 in r²SCAN, and up to 1.1 and 1.7 too low (MgO), and seven faces' affinities 0.3 and 0.4 eV off on average, and up to 0.9 and 1.2; the surface energy is untested."}, "notes": ["The band edges are the crystal's own, and leave out the face's states in the gap.", "The cut breaks 14.6 Ca–O (2.34 to 2.58 Å), 4.9 Al–O (1.92 Å) and 4.9 Sb–O (1.98 Å) bonds per nm², besides 4.9 Ca–O (3.05 Å) contacts, for the two new faces together.", "The slab is bare and stoichiometric. A learned potential (PET-OMat) chose its cut and starting positions, from which r²SCAN relaxed it, with its middle held. A reconstruction may have been missed.", "The values leave out spin–orbit coupling.", "The remaining notes are on the crystal's structure and ground state.", "The gap in r²SCAN is typically 20 to 30% too narrow, by our tests."], "structure": {"cell": {"a": 5.354, "b": 5.417, "c": 9.285, "beta": 125.07}, "sites": [["Ca", "4e", 0.2407, 0.0394, 0.7493], ["Al", "2a", 0, 0, 0], ["Sb", "2d", 0.5, 0, 0.5], ["O", "4e", 0.1662, 0.2148, 0.4601], ["O", "4e", 0.2464, 0.7075, 0.4603], ["O", "4e", 0.322, 0.0185, 0.2457]], "relaxed_in": "r²SCAN", "starting_structure": "a calculated one from the Alexandria database", "slab": {"atoms": 60, "thickness_A": 16.1, "surface_cell": {"a": 5.42, "b": 7.6, "gamma": 90.0}}}, "values": {"surface_energy_J_per_m2": 1.63, "ionisation_energy_eV": 6.86, "electron_affinity_eV": 2.73, "ionisation_energy_hse06_eV": 7.62, "electron_affinity_hse06_eV": 2.47, "gap_at_face_eV": 2.16, "filled_surface_states_above_valence_top_eV": 0.76, "empty_surface_states_below_conduction_bottom_eV": 1.21, "tensile_surface_stress_averaged_over_directions_N_per_m": 2.2, "outer_atoms_move_out_from_slab_middle_A": {"O": -0.17}}, "ground_state": {"method": "r²SCAN", "program": "dft", "energy_above_hull_meV_per_atom": 0, "magnetic_order": "none"}, "run_times": {"this_property": ["The learned potential PET-OMat, first guess at the structure, which DFT may not use (20 atoms): 15 s on 4 vCPUs (AMD EPYC).", "The learned potential PET-OMat, screening and relaxations of candidate slabs, 3 runs (at most 128 atoms): from 92 s (1 face) to 11 min (14 faces) on 16 vCPUs (Intel Xeon), summing to 14 min.", "r²SCAN single point, 8 runs (cell with vacuum): from 15 s (40 atoms, 12 k-points) to 29 s (60 atoms, 16 k-points) on 16 vCPUs, summing to 2.9 min.", "r²SCAN single point, 5 runs: from 13 s (20 atoms, 60 k-points) to 33 s (40 atoms, 6 k-points, cell with vacuum) on 4 vCPUs, summing to 1.8 min.", "r²SCAN relaxation in a fixed cell, 6 runs (9 k-points, cell with vacuum): from 18 s (40 atoms, 5 steps) to 30 s (60 atoms, 6 steps) on 16 vCPUs (AMD EPYC), summing to 2.4 min.", "r²SCAN single point with band energies, 3 runs (60 atoms, cell with vacuum): from 65 s (12 k-points, bands at 22 k-points) to 1.8 min (16 k-points, bands at 38 k-points) on 16 vCPUs (AMD EPYC), summing to 4.0 min.", "r²SCAN single point with band energies, 2 runs (20 atoms, bands at 1 k-point): 10 s (24 k-points) and 11 s (36 k-points) on 4 vCPUs (AMD EPYC).", "HSE06 single point, 4 runs: from 12 s (20 atoms, 24 k-points) to 53 s (40 atoms, 9 k-points, cell with vacuum) on 16 vCPUs (AMD EPYC), summing to 2.5 min.", "Together these used 7.1 vCPU-hours.", "These runs were for 3 cuts of its faces together."]}}